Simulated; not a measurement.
{"formula": "LiY2Si2", "space_group": "P4/mbm", "property": "electron–phonon coupling and superconductivity", "method": {"name": "An attempt at harmonic phonons and their coupling to the electrons by linear response in r²SCAN, without spin–orbit coupling, and then at the isotropic Eliashberg equations, with an assumed μ* of 0.13, the conventional value (arXiv:cond-mat/9604124), which we take at the phonons' root mean square energy", "program": "dft", "known_error": "In our tests on 39 superconductors it gave 0.3 to 5.5 times the measured transition temperature, and typically 1.3 times, on 20 its λ was typically 1.5 times the value inferred from experiment, and a few metals that hardly superconduct, or don't, got transitions of up to 12 K."}, "notes": ["Spin fluctuations are left out, and if they are strong here they would lower the transition, or remove it."], "caution": "Some of these results are doubtful; see the notes after them.", "values": {"electron_phonon_coupling_lambda": null, "superconducting_temperature_K": null}, "structure": {"cell": {"a": 7.215, "c": 4.147}, "sites": [["Li", "2a", 0, 0, 0], ["Y", "4h", 0.1787, 0.6787, 0.5], ["Si", "4g", 0.3825, 0.8825, 0]], "relaxed_in": "r²SCAN", "starting_structure": "a calculated one from the Materials Project"}, "ground_state": {"method": "r²SCAN", "program": "dft", "energy_above_hull_meV_per_atom": 53, "magnetic_order": "ferromagnetic"}, "notes_on_the_results": {"notes": ["No value is given. The ground state has moments, which a run in PBEsol didn't keep, and this calculation is of the crystal without them.", "The run's numbers follow all the same. They may be far off.", "The DFT code relaxed the crystal again in r²SCAN, where its volume is 0.2% smaller and its cell's proportions change by 2%. Linear response gave its harmonic phonons and their coupling to the electrons, on a mesh that stands for a supercell 13 Å wide. The electrons' smearing of 0.4 eV, with which the phonons were calculated, can hide a weak charge-density wave. For the sums over the Fermi surface, the phonons and their coupling were interpolated onto a much denser mesh.", "Coupling: λ = 0.49, with 0.63 states per eV per atom at r²SCAN's Fermi level. The density of states is averaged over much less than 0.1 eV, and a mean over that range differs from it. The phonons that couple have a logarithmic mean of 19.8 meV and a root mean square of 24.2 meV, so λ⟨ω²⟩ = 288 meV². That product goes inversely as the mass of the atoms that move, so it weighs light atoms most, and compares the strength of scattering only between crystals of like masses. The highest phonon is 50.5 meV.", "Phonons under 20.4 meV give half of λ. By wavevector, the 43% of the zone that couples most strongly gives half. The three lowest of the 30 branches give 18%. By the atoms that move, Li gives 0.05, Y gives 0.24 and Si gives 0.20.", "Transition: the isotropic Eliashberg equations give 1.3 K with an assumed repulsion of μ* = 0.13 at the phonons' root mean square energy, 2.3 K with 0.10 and 0.65 K with 0.16. McMillan's formula gives 1.5 K, and Allen and Dynes's 1.6 K.", "The anisotropic equations, which let the gap vary over the Fermi surface as it can in a clean crystal, and follow the density of states away from the Fermi level, give 1.6 K. At a quarter of that temperature, the middle 90% of the states at the Fermi level have gaps of 0.17 to 0.28 meV, a spread of 46% of their mean.", "The coupling makes the electrons 1 + λ = 1.49 times as heavy, and with that their heat capacity over the temperature is γ = 11.00 mJ/(mol K²) per formula unit. The bands alone give a plasma energy of E = 3.1 eV and a Fermi speed of v = 0.36 × 10⁶ m/s, in the mean over directions. Without defects, the London penetration depth is then ħc√(1 + λ)/E = 77 nm. Mitrović's fit gives a superconducting gap of Δ = 0.201 meV for the isotropic transition, and so a coherence length of ħv/(πΔ(1 + λ)) = 251 nm.", "With an eighth of the points on the mesh for the Fermi surface, λ comes out within 1%, and the transition within 0.1 K. The full mesh's density of states is within 3% of the converged one. The phonons' own mesh wasn't refined. At q = (0.5, 0, 0) and q = (0.5, 0, 0.5) in the reciprocal axes of the cell that is given, where a distortion would double the primitive cell, the phonons are merely interpolated, so an instability there could be missed.", "The remaining notes are on the crystal's structure and ground state.", "DFT often gives a metal weak moments that the real one lacks, so this one's may not be real."]}, "run_times": {"this_property": ["r²SCAN single point, 2 runs (10 atoms): 10 s (48 k-points) and 29 s (400 k-points) on 4 vCPUs (Intel Xeon).", "r²SCAN relaxation (10 atoms, 225 k-points, 6 steps): 10 s on 16 vCPUs (Intel Xeon).", "r²SCAN DFPT electron–phonon coupling with its ground state, Boltzmann resistivity and Eliashberg equations (10 atoms, 216 k-points, 8-point q-mesh, 4,096-point fine k- and q-mesh): 25 min on 60 vCPUs (Intel Xeon).", "Together these used 25 vCPU-hours."]}}